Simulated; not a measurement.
{"what": "Modifying a surface, as before an etch: added N, on bare W(110)", "coverage": "9 N atoms in the cell, which is 10.6 per nm², or 3/4 for each (1×1) cell of the unreconstructed face", "series": "The coverage changes, through 1, 3, 4, 6, 9 and 12 in the cell.", "method": "Plane-wave PAW DFT in our DFT code, with a smooth cutoff centred on 570 eV, a shifted 4×4 mesh, a dipole correction, and Gaussian smearing of 0.2 eV, extrapolated to zero. Slabs and gases were relaxed in r²SCAN+rVV10. RPBE and rev-vdW-DF2 are single points on the r²SCAN+rVV10 structures and lattice, and of those only rev-vdW-DF2 has dispersion. The cell keeps the untreated lattice, so a modified layer can be strained. Energies have no zero-point, thermal or spin–orbit terms, and none is a barrier. Each slab's energy had a search for lower electronic states, spin-polarised ones included. Each gas is the lowest of a few shapes, in each functional's own lowest spin, which needn't be the measured ground state.", "starting_surface": "W₆₀, over 84.8 Å². The slab was cut from the bulk crystal, with 5 atomic layers. The lowest 2 are held at the bulk's places.", "search": "Basin hopping with short anneals, on the learned potentials PET-MAD-XS and PET-MAD-S (1.6), which have no spin, tried 10,512 structures, with the added atoms on the surface, in its bonds and beneath it. From the lowest, 400 more were tried on another learned potential. The lowest structures on like materials, at a lower coverage (repeated at other sites) and with other added elements were also tried here, first on a learned potential. The surface's own atoms could move, but none was added or lost. A structure didn't count if a molecule had come off, if two like added atoms had bonded, if one lay among the held atoms, or if it stood over 6 Å above the starting top. DFT calculated 19 of them and relaxed 7, with PET-MAD-S choosing the optimiser's steps. DFT ranked them without spin, apart from the few that had a search for lower states, and then tried 14 of the others again with spin. The lowest in this cell needn't be the real surface's form, nor one that it can reach.", "known_errors": "This kind's check against measurements passed for structures, and missed for energies and levels. In r²SCAN+rVV10, 25 bond lengths of adatoms on metals, Si and Ge were off by a mean 1.3% (0.03 Å), and the commonest site was right in all 30 layers, though for I on Ni(100) the lowest structure was a rebuilt one, and not the measured overlayer. It overbound H, O, Cl and I on metals by a mean 12% of the bond to the free atom (0.41 eV in 14 cases, against a mark of 8%), and by 28% in the four with a halogen. On those 14, rev-vdW-DF2 erred by 12% and RPBE by 5%. They take the lowest calculated coverage, which can be below the measured one. In r²SCAN+rVV10, eight changes of a work function, ionisation energy or electron affinity were off by a mean 38% (0.51 eV, against a mark of 25%), and 11 of 12 measured signs were right. The largest error was 87% (2.6 eV), for O on diamond, where the search found a rebuilt layer that the real surface needn't have. Against nine measured enthalpies of reactions among main-group gases, the bare electronic energies were off by a mean 2% (0.16 eV) in r²SCAN+rVV10, 8% in RPBE, 5% in rev-vdW-DF2 and 2% in HSE06. Against four of tungsten's fluorides, which also lack spin–orbit coupling, r²SCAN+rVV10 overbound by a mean 7% (0.9 eV). Removal energies haven't been checked against measurements, and aren't etch rates. They can jump by several eV between coverages, with how well the hole heals. Of about 1,600 whose remaining atoms another calculation also reached, a fifth were over 10% lower with the rest in its lowest known form. RPBE's removal energies can be far below the others'. In one test each on Si, TiN and HfO₂, relaxing the slabs in RPBE at its own volume raised them by 1, 5 and 19% (up to 0.65 eV), which closed under a fifth of that difference. A second search, twice as hard and from another seed, ended over 0.05 eV a cell above or below the first in 3 of 78 plain overlayers, and in 33 of 76 rebuilt layers. Those 33 differed by a median 3% of the mean reaction energy (0.04 eV), and four by over 10%. On the same structures and one k-point, VASP differed from our DFT code by a mean 0.7% in both 173 reaction energies (0.01 eV) and 100 removal energies (0.03 eV). Lower structures can still have been missed. A rebuilt layer's shift of levels depends on the structure that its search ended in, which all the methods share. In 76 such layers a second search moved it by a mean 22% (0.24 eV) in r²SCAN+rVV10, and by up to 2 eV, with a change of sign. It moved 78 plain overlayers' shifts by a mean 4%, and seven of those by 0.05 to 0.5 eV.", "lowest_structure_in_r²SCAN+rVV10": "Back bonds broken in the cell: 7. Added atoms that lie beneath a neighbour: 3. Atoms other than H, N, O, S and halogens that lie over 1.2 Å from the starting places that they best match: 2 W (up to 4.5 Å; 1 lifted by over 1.5 Å, and at most 2.1). New bonds among the surface's own atoms: 2 W–W.", "reaction_energies_eV (negative is downhill)": [{"reaction": "1/2 N₂(g) → N(surface)", "mean_from_the_starting_surface": {"r²SCAN+rVV10": -1.73, "RPBE": -1.18, "rev-vdW-DF2": -1.63}, "methods_on_its_sign": "they agree", "mean_from_6_to_9_in_the_cell": {"r²SCAN+rVV10": -1.14, "RPBE": -0.76, "rev-vdW-DF2": -1.19}}, {"reaction": "N(g) → N(surface)", "mean_from_the_starting_surface": {"r²SCAN+rVV10": -6.52, "RPBE": -6.24, "rev-vdW-DF2": -6.79}, "methods_on_its_sign": "they agree"}, {"reaction": "NH₃(g) → N(surface) + 3/2 H₂(g)", "mean_from_the_starting_surface": {"r²SCAN+rVV10": -0.73, "RPBE": -0.38, "rev-vdW-DF2": -0.79}, "methods_on_its_sign": "they agree"}], "taking_off_an_atom": {"about": "The energy to take one atom of the surface into the gas, alone or with ligands from within 5 Å. PET-MAD-S ranked up to 12 unlike atoms that have enough within that reach, mostly with only their own and the nearest others, and DFT relaxed what the easiest of those left behind. That had no further search, so each value is an upper bound on its reaction's energy in this cell. A lone atom was taken from a modified site. Bonds and moves are net changes, since a like atom can drop into the hole. Only these products were tried.", "from_this_surface": [{"leaves_as": "W(g)", "its_unpaired_electrons_in_r²SCAN+rVV10": 6, "energy_eV": {"r²SCAN+rVV10": 9.17, "RPBE": 8.38, "rev-vdW-DF2": 9.49}, "methods_on_the_sign": "they agree", "bonds_cut": {"W–W": 6, "W–N": 2}, "net_bonds_gained_by_the_rest": {"W–N": 1}, "atoms_tried": 12, "largest_move_of_the_rest_Å": 0.87}], "from_the_starting_surface": [{"leaves_as": "W(g)", "its_unpaired_electrons_in_r²SCAN+rVV10": 6, "energy_eV": {"r²SCAN+rVV10": 10.45, "RPBE": 9.5, "rev-vdW-DF2": 10.59}, "methods_on_the_sign": "they agree", "bonds_cut": {"W–W": 6}, "atoms_tried": 1, "largest_move_of_the_rest_Å": 0.06}]}, "the_modified_layer": {"about": "All in r²SCAN+rVV10, as means over each group. For the surface's own atoms, two numbers are the values before and after the modification. Bonds are judged by distance. A back bond joins two of the starting surface's atoms, other than H and terminal groups, and counts as broken once it's 25% longer or another atom has gone into it. ICOHP (more negative for a stronger covalent bond, and not a bond energy) and the bond order ICOBI come from our DFT code's own, still provisional projection, and compare only between bonds of the same elements. Bader's charges are left out where their basins are in doubt. Löwdin's depend on the projection, and show only trends.", "added_atoms": [{"atoms": "3 N, bonded to 4 W", "height_over_those_Å": 0.64, "Bader_charge_e": -1.46, "Löwdin_charge_e": -0.72, "N–W": {"length_Å": 2.084, "range_Å": [1.88, 2.27], "ICOHP_eV": -4.62, "ICOBI": 0.62}}, {"atoms": "3 N, bonded to 4 W, with at least one of those over 0.6 Å above it", "height_over_those_Å": 0.57, "Bader_charge_e": -1.46, "Löwdin_charge_e": -0.71, "N–W": {"length_Å": 2.072, "range_Å": [1.95, 2.21], "ICOHP_eV": -4.71, "ICOBI": 0.63}}, {"atoms": "2 N, bonded to 3 W", "height_over_those_Å": 1.02, "Bader_charge_e": -1.35, "Löwdin_charge_e": -0.68, "N–W": {"length_Å": 1.987, "range_Å": [1.91, 2.12], "ICOHP_eV": -5.84, "ICOBI": 0.81}}, {"atoms": "1 N, bonded to 2 W", "height_over_those_Å": 1.23, "Bader_charge_e": -1.27, "Löwdin_charge_e": -0.68, "N–W": {"length_Å": 1.883, "ICOHP_eV": -8.08, "ICOBI": 1.21}}], "lowest_and_highest_added_atom_over_the_starting_top_Å": [0.06, 3.03], "mean_distance_to_the_nearest_like_added_atom_Å": {"N": 2.97}, "the_surface's_atoms": [{"atoms": "2 W, bonded to 1 N of the added atoms", "rise_Å": 0.04, "Bader_charge_e": [0.07, 0.34], "change_of_Löwdin_charge_e": 0.11, "back_bonds_an_atom": {"before": 8.0, "kept": 6.5, "broken": 1.5, "new": {"W": 2.0}}, "kept_back_bonds": {"to": "W", "length_Å": [2.734, 2.776], "ICOHP_eV": [-2.31, -2.21], "ICOBI": [0.479, 0.472]}}, {"atoms": "7 W, bonded to 2 N of the added atoms", "rise_Å": 0.03, "Bader_charge_e": [-0.07, 0.73], "change_of_Löwdin_charge_e": 0.37, "back_bonds_an_atom": {"before": 6.0, "kept": 5.7, "broken": 0.3, "new": {"W": 0.9}}, "kept_back_bonds": {"to": "W", "length_Å": [2.716, 2.8], "ICOHP_eV": [-2.6, -1.96], "ICOBI": [0.622, 0.441]}}, {"atoms": "3 W, bonded to 3 N of the added atoms", "rise_Å": 0.11, "Bader_charge_e": [-0.07, 1.11], "change_of_Löwdin_charge_e": 0.56, "back_bonds_an_atom": {"before": 6.0, "kept": 5.7, "broken": 0.3, "new": {"W": 2.0}}, "kept_back_bonds": {"to": "W", "length_Å": [2.716, 2.872], "ICOHP_eV": [-2.6, -1.65], "ICOBI": [0.622, 0.353]}}, {"atoms": "1 lifted W, bonded to 3 N of the added atoms", "rise_Å": 2.12, "Bader_charge_e": [-0.07, 1.49], "change_of_Löwdin_charge_e": 0.84, "back_bonds_an_atom": {"before": 6.0, "kept": 1.0, "broken": 5.0, "new": {"W": 3.0}}, "kept_back_bonds": {"to": "W", "length_Å": [2.739, 2.596], "ICOHP_eV": [-2.57, -2.57], "ICOBI": [0.607, 0.677]}}, {"atoms": "1 W, bonded to 4 N of the added atoms", "rise_Å": 1.48, "Bader_charge_e": [-0.07, 1.93], "change_of_Löwdin_charge_e": 0.99, "back_bonds_an_atom": {"before": 6.0, "kept": 4.0, "broken": 2.0, "new": {"W": 1.0}}, "kept_back_bonds": {"to": "W", "length_Å": [2.738, 2.91], "ICOHP_eV": [-2.57, -0.96], "ICOBI": [0.608, 0.232]}}], "broken_back_bonds_in_the_cell": 7}, "levels_eV": {"work_function_before_and_after": {"r²SCAN+rVV10": [4.93, 4.67], "RPBE": [4.64, 4.45], "rev-vdW-DF2": [5.0, 4.87]}, "its_change": {"r²SCAN+rVV10": -0.27, "RPBE": -0.19, "rev-vdW-DF2": -0.13}}, "other_structures": {"others_that_r²SCAN+rVV10_relaxed_to_within_0.01_to_0.2_eV_a_cell": 1, "some_with_other_sites_or_bonds (which needn't be the next lowest)": [{"r²SCAN+rVV10_energy_above_this_one_eV_a_cell": 0.22, "added_atoms": "8 N bonded to 3 W; 1 N bonded to 4 W. Broken bonds of the surface's own: 0."}, {"r²SCAN+rVV10_energy_above_this_one_eV_a_cell": 0.22, "added_atoms": "3 N bonded to 3 W; 3 N bonded to 4 W, with at least one of those over 0.6 Å above it; 2 N bonded to 4 W; 1 N bonded to 2 W. Broken bonds of the surface's own: 7. New ones: 2."}]}, "structure": {"about": "Relaxed in r²SCAN+rVV10, in Cartesian Å, and without its 36 deepest atoms.", "cell": [[10.485, 0.0, 0.0], [-3.813, 8.088, 0.0], [0.0, 0.0, 28.0]], "added": ["N 3.14 7.77 13.90", "N 5.66 6.00 12.26", "N 2.98 4.69 12.22", "N 5.67 2.64 12.11", "N 0.20 3.55 11.98", "N 2.64 1.67 11.91", "N 8.16 1.43 11.78", "N -1.43 6.76 10.99", "N 1.43 8.05 10.94"], "others": ["W 3.84 6.27 12.99", "W 6.55 0.65 12.36", "W 4.76 4.42 11.02", "W 7.20 5.90 11.01", "W 1.93 3.46 11.01", "W 5.05 7.64 10.99", "W 4.29 1.72 10.93", "W 7.20 3.16 10.91", "W -0.71 2.16 10.90", "W 2.36 6.31 10.86", "W 1.52 0.50 10.83", "W -0.61 4.95 10.83", "W 5.23 0.01 8.76", "W 3.83 6.74 8.75", "W 6.19 5.37 8.74", "W -1.43 6.77 8.74", "W 3.36 4.01 8.73", "W -1.88 4.05 8.71", "W 6.62 8.08 8.71", "W 0.96 5.38 8.70", "W 5.76 2.69 8.68", "W 0.52 2.70 8.67", "W 8.12 1.36 8.65", "W 2.84 1.34 8.63"]}, "run_times": ["r²SCAN+rVV10 relaxation of the starting surface in our DFT code, with other functionals' single points (60 atoms): 1,754 s on 16 vCPUs (AMD EPYC).", "r²SCAN+rVV10 relaxations of a gas in our DFT code, with other functionals' single points, 5 runs (1 to 4 atoms): 29 to 565 s each on 8 vCPUs (AMD EPYC, Intel Xeon).", "relaxations with the treatment undone, on the learned potential PET-MAD-S (1.6): 23 s on 32 vCPUs (Intel Xeon).", "r²SCAN+rVV10 relaxations of the surfaces that products leave behind, in our DFT code, with other functionals' single points, 2 runs (59 to 68 atoms): 633 to 3,061 s each on 32 vCPUs (AMD EPYC, Intel Xeon).", "basin hopping on the learned potentials PET-MAD-XS and PET-MAD-S (1.6), 2 runs (69 atoms): 1,323 to 1,640 s each on 16 vCPUs (AMD EPYC, Intel Xeon).", "random changes to structures, with no calculation, 2 runs: 6 to 9 s each on 4 vCPUs (Intel Xeon).", "relaxations with a learned potential, and not DFT, 6 runs (69 atoms): 1 to 21 s each on one shared H100.", "r²SCAN+rVV10 relaxations of a coverage's candidates in our DFT code, with other functionals' single points, 2 runs (69 atoms): 3,458 to 7,723 s each on 32 vCPUs (AMD EPYC, Intel Xeon)."]}